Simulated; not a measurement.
{"formula": "Fe3Co3Ge2", "space_group": "Pmmm", "property": "plasma frequency and Fermi velocity", "method": {"name": "r²SCAN", "program": "The DFT code and BoltzTraP2 26.3.1", "known_error": "In our tests on 28 metals, its plasma frequencies missed the measured ones by 13% in the median and were mostly too high, most of all in the magnets Fe and FeSn, at 1.7 and 2.6 times the measured."}, "notes": ["BoltzTraP2 interpolated the bands from 2448 irreducible k-points. The sums over the Fermi surface are at 300 K, without spin–orbit coupling. The plasma frequency is Drude's, unscreened. All electrons are taken to have one mean free path λ, which isn't calculated. Correlations that make electrons heavier are left out.", "These are the figures of the magnetic order that is given, and can change much with that order.", "The remaining notes are on the crystal's structure and ground state.", "r²SCAN puts the magnetic metals Cr, Fe and Co too low in energy beside many of their compounds, so one that has been made can seem unstable, most of all where that element is among its competing phases.", "r²SCAN can give a metal moments that are too large, or that the real one lacks, and can choose the wrong order."], "values": {"plasma_frequency_eV": 4.34, "rms_fermi_velocity_1e5_m_per_s": 5.34, "resistivity_times_mean_free_path_1e-16_ohm_m2": 15.7, "lowest_plasma_frequency_eV": 3.9, "highest_plasma_frequency_eV": 4.59, "resistivity_times_mean_free_path_along_best_axis_1e-16_ohm_m2": 14.0, "resistivity_times_mean_free_path_along_worst_axis_1e-16_ohm_m2": 19.7, "spin_polarisation_of_current_percent": 83}, "structure": {"cell": {"a": 3.969, "b": 3.965, "c": 5.902}, "sites": [["Fe", "1a", 0, 0, 0], ["Fe", "2s", 0.5, 0, 0.2497], ["Co", "1c", 0, 0, 0.5], ["Co", "1f", 0.5, 0.5, 0], ["Co", "1h", 0.5, 0.5, 0.5], ["Ge", "2r", 0, 0.5, 0.2511]], "relaxed_in": "r²SCAN", "starting_structure": "a calculated one from the Alexandria database"}, "ground_state": {"method": "r²SCAN", "program": "dft", "energy_above_hull_meV_per_atom": 70, "magnetic_order": "ferromagnetic"}, "notes_on_the_results": {"notes": ["The plasma frequency is 4.59 eV along b, 4.51 along a and 3.90 along c, with a root mean square of 4.34.", "The resistivity times λ is 14.0 × 10⁻¹⁶ Ω m² along b, 14.5 along a and 19.7 along c, with a harmonic mean of 15.7.", "The mean plasma frequency is 4.15 eV for the majority spin and 1.27 eV for the minority spin, which add in squares. In these sums the two spins have 0.18 and 0.11 states per eV and atom, with root-mean-square velocities of 6.53 and 2.51 × 10⁵ m/s. With one relaxation time, the current's spin polarisation is 83%, in favour of the majority spin."]}, "run_times": {"this_property": ["r²SCAN single point with band energies, 12 runs (8 atoms, 972 k-points, spin-polarised): from 13 s (bands at 140 k-points) to 34 s (bands at 320 k-points) on 16 vCPUs, summing to 4.1 min.", "BoltzTraP2, band interpolation and Boltzmann transport, 4 runs (8 atoms, 14 bands): from 16 s (140 irreducible k-points) to 57 s (2,448 irreducible k-points) on 4 vCPUs (AMD EPYC), summing to 1.9 min.", "Together these used 74 vCPU-minutes."]}}